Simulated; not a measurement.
{"formula": "Ba2Zr7O16", "space_group": "R-3", "property": "dielectric response", "method": {"name": "r²SCAN perturbation theory, at 0 K", "program": "dft", "known_error": "In our tests against measurements, in r²SCAN, electronic permittivities under 5, in transition metals' compounds, were typically 10% off (4 crystals), and static ones from 20 to 40 were 16% off (20, mostly measured at room temperature)."}, "notes": ["The indices and the reflectance, at normal incidence, hold well below the gap and above the vibrations, and the polarisability is by Clausius and Mossotti's relation. A single permittivity is a mean over directions, and the single index and the reflectance follow from the mean electronic permittivity. The principal indices are listed lowest first, and the birefringence is their spread.", "Tensors have x along a and y in the plane of a and b, and a Born tensor is that of the atom at its site's listed position, with a row for each direction of the field. An element's sites are numbered in the structure's order.", "The listed frequencies are harmonic, at Γ and transverse, with each degenerate set given once. Stability away from Γ wasn't calculated.", "The remaining notes are on the crystal's structure and ground state.", "The gap in r²SCAN is typically 20 to 30% too narrow, by our tests."], "structure": {"cell": {"a": 6.479, "c": 27.197}, "sites": [["Ba", "6c", 0, 0, 0.3337], ["Zr", "3a", 0, 0, 0], ["Zr", "18f", 0.0021, 0.3689, 0.8837], ["O", "6c", 0, 0, 0.2342], ["O", "6c", 0, 0, 0.4315], ["O", "18f", 0.0054, 0.2693, 0.9551], ["O", "18f", 0.0132, 0.2889, 0.1374]], "relaxed_in": "r²SCAN", "starting_structure": "a calculated one from the Materials Project"}, "values": {"static_permittivity": 22.2, "electronic_permittivity": 4.6, "ionic_permittivity": 17.6, "refractive_index": 2.14, "principal_refractive_indices": [2.124, 2.124, 2.183], "birefringence": 0.06, "reflectance_below_the_gap": 0.132, "electronic_polarisability_Å3_per_formula_unit": 42.9, "static_permittivity_tensor": [[21.2, 0, 0], [0, 21.2, 0], [0, 0, 24.1]], "electronic_permittivity_tensor": [[4.51, 0, 0], [0, 4.51, 0], [0, 0, 4.77]], "born_charges_e": [{"site": "Ba", "mean": 2.76, "tensor": [[2.57, 0, 0], [0, 2.57, 0], [0, 0, 3.13]]}, {"site": "Zr1", "mean": 6.02, "tensor": [[5.72, -0.04, 0], [0.04, 5.72, 0], [0, 0, 6.62]]}, {"site": "Zr2", "mean": 5.25, "tensor": [[5.44, 0.7, 0.28], [0.69, 4.91, -0.3], [0.17, -0.28, 5.42]]}, {"site": "O1", "mean": -2.78, "tensor": [[-3.28, 0.15, 0], [-0.15, -3.28, 0], [0, 0, -1.77]]}, {"site": "O2", "mean": -2.61, "tensor": [[-3.01, -0.17, 0], [0.17, -3.01, 0], [0, 0, -1.82]]}, {"site": "O3", "mean": -2.81, "tensor": [[-1.99, 0.43, -0.63], [0.41, -2.54, 1.02], [-0.62, 1.03, -3.89]]}, {"site": "O4", "mean": -2.57, "tensor": [[-2.93, -0.33, 0.14], [-0.33, -2.32, -0.03], [0, 0.03, -2.48]]}], "infrared_active_frequencies_cm-1": [96, 114, 157, 168, 196, 223, 236, 249, 273, 281, 294, 302, 334, 335, 368, 391, 426, 437, 444, 497, 498, 559, 622, 680], "permittivity_that_each_adds": [0.16, 0.51, 0.28, 0.24, 0.06, 1.5, 2.75, 0.46, 0.01, 1.13, 4.9, 0.0, 2.89, 1.19, 0.12, 0.5, 0.19, 0.07, 0.23, 0.01, 0.14, 0.21, 0.03, 0.01], "other_optical_frequencies_cm-1": [117, 125, 131, 167, 185, 212, 220, 231, 270, 273, 304, 305, 361, 381, 381, 391, 446, 467, 501, 518, 565, 566, 699, 758], "highest_polar_longitudinal_frequency_cm-1": 713}, "ground_state": {"method": "r²SCAN", "program": "dft", "energy_above_hull_meV_per_atom": 34, "magnetic_order": "none"}, "notes_on_the_results": {"notes": ["Of the 17.6 that the ions add to the mean permittivity, 4.90 comes from the vibration at 294 cm⁻¹ (kinetic energy 79% O and 20% Zr), 2.89 from that at 334 cm⁻¹ (64% O and 36% Zr) and 2.75 from that at 236 cm⁻¹ (56% O and 40% Zr). The lowest vibration that adds 0.1 or more is at 96 cm⁻¹ (60% Ba and 32% Zr), and adds 0.16. The polar vibrations' mean frequency, weighted by what each adds and taken over inverse squares, is 250 cm⁻¹.", "The lowest optical vibration's kinetic energy is 60% Ba and 32% Zr, and the highest one's 95% O.", "The structure's symmetry forbids piezoelectricity."]}, "run_times": {"this_property": ["r²SCAN DFPT Γ-point phonons, permittivity and Born charges with their ground state (25 atoms, 32 k-points, 32-point k-mesh for the density and further k-points of its own for the field's response): 55 s on 16 vCPUs (Intel Xeon)."]}}